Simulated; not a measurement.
{"formula": "Na2ScPuTe4", "space_group": "P2/m", "property": "orbital make-up of the electronic states", "method": {"name": "r²SCAN+rVV10, with Löwdin's projections of the states", "program": "our DFT code", "known_error": "In our tests on 61 crystals, our DFT code and VASP agreed within 0.05 eV on a centre and 1 point on a share nine times in ten, but another choice of orbitals often changes a share by 10 to 60% of itself, and typically moves a centre by 0.1 eV, or by 0.3 for an early metal's d and 0.7 for a metal's p."}, "notes": ["Our DFT code projects the states on free atoms' orbitals, made orthogonal by Löwdin's method, and our own script averages over energy, so counts and shares are approximate.", "A shell's centre is the mean energy of the middle 80% of its filled states, over all its element's atoms, and its marks are the means around their 10% and 90% points. Its count includes its share of the bonds, so a formally empty shell has one too.", "Energies are from the valence-band top, and states are counted down to −12 eV, or −17 for Sc 3d, Pu 6d, Te 5s and Te 5p. A shell may have gaps between its marks, so its centre is a mean and needn't be a level. Weight in a distant band can pull a mark far out, and the centre too.", "In reality the 5f states of Pu are much changed by spin–orbit coupling and by correlation, which are left out, so their figures are only a rough guide.", "The shares of the highest filled and the lowest empty state are means over any states that are degenerate with them. Those within 0.3 eV can differ, since a flatter band nearby can outweigh that state.", "The rest of the states lies in shells that aren't named, such as most elements' outer s, or in no orbital, as between the atoms. Most metals' empty p shells aren't projected on, so their neighbours' counts and shares take in part of that weight.", "The d shells of Sc and Pu are wide enough to take in part of the neighbours' states, so their weight in the filled states can be too high.", "These states are calculated without spin–orbit coupling, which would split Te 5p.", "The remaining notes are on the crystal's structure and ground state.", "A partly filled 5f shell has several states in r²SCAN, and a calculation can end in one that is up to 0.1 eV per atom above the lowest, with another gap and another ranking of the magnetic orders.", "With moments on an open 5f shell, the gap in r²SCAN+rVV10 was typically one to two thirds of HSE06's in our tests, both without spin–orbit coupling, which may narrow them.", "r²SCAN+rVV10 can choose the wrong magnetic order, or give one to a crystal that really has none."], "caution": "The crystal's structure or ground state is in some doubt; see the notes after the results.", "values": {"filled_shells": {"Sc 3d": {"electrons_per_atom": 1.6, "centre_eV": -2.31, "lower_mark_eV": null, "upper_mark_eV": -1.4}, "Pu 6d": {"electrons_per_atom": 2.2, "centre_eV": null, "lower_mark_eV": null, "upper_mark_eV": -1.6}, "Pu 5f": {"electrons_per_atom": 5.4, "centre_eV": -0.82, "lower_mark_eV": -1.8, "upper_mark_eV": -0.3}, "Te 5s": {"electrons_per_atom": 1.7, "centre_eV": -10.67, "lower_mark_eV": -11.1, "upper_mark_eV": -9.9}, "Te 5p": {"electrons_per_atom": 4.7, "centre_eV": -2.26, "lower_mark_eV": -3.6, "upper_mark_eV": -1.1}}, "shares_within_0.3_eV_of_the_valence_band_top_percent": {"Pu 5f": 86, "Te 5p": 12, "Sc 3d": 1, "the rest": 1}, "shares_within_0.3_eV_of_the_conduction_band_bottom_percent": {"Pu 5f": 84, "Te 5p": 8, "Sc 3d": 4, "Pu 6d": 2, "the rest": 2}, "shares_of_the_highest_filled_state_percent": {"Te 5p": 69, "Pu 5f": 30, "the rest": 1}, "shares_of_the_lowest_empty_state_percent": {"Pu 5f": 88, "Sc 3d": 5, "Pu 6d": 3, "Te 5p": 3, "the rest": 1}}, "structure": {"cell": {"a": 7.613, "b": 4.35, "c": 7.783, "beta": 108.73}, "sites": [["Na", "1a", 0, 0, 0], ["Na", "1e", 0.5, 0.5, 0], ["Sc", "1f", 0, 0.5, 0.5], ["Pu", "1g", 0.5, 0, 0.5], ["Te", "2m", 0.2278, 0, 0.7267], ["Te", "2n", 0.2393, 0.5, 0.2652]], "relaxed_in": "r²SCAN+rVV10", "starting_structure": "a calculated one from the Alexandria database"}, "ground_state": {"method": "r²SCAN+rVV10", "program": "our DFT code", "energy_above_hull_meV_per_atom": 13, "magnetic_order": "antiferromagnetic"}, "notes_on_the_results": {"notes": ["Part of Pu 6d lies far down, among the s bands, which pull its lower mark down to −10.7 eV, and can pull its centre too, which comes out at −3.86 eV, so neither is given as a value.", "Part of Sc 3d lies far down, among the s bands, which pull its lower mark down to −6.4 eV, so that isn't given as a value.", "The remaining notes are on the crystal's structure and ground state.", "The ground state's moments on plutonium are the spins alone, without the orbital moments that spin–orbit coupling brings. The real moments on plutonium, and their order, may be quite different, or they may vanish."]}, "run_times": {"this_property": ["Our DFT code, r²SCAN+rVV10 single point with density of states (16 atoms, 4×4×4 k-mesh, 8×8×8 k-mesh for the density of states, spin-polarised): 3.0 min on 16 vCPUs (Intel Xeon)."]}}